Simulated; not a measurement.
{"formula": "RbLuP2O7", "space_group": "P2_1/c", "property": "relaxed structure and formation energy", "method": {"name": "r²SCAN", "program": "dft", "known_error": "On oxides and halides in our tests, it missed measured formation enthalpies by 0.07 eV per atom and volumes by 1% on average. Its competing phases and elements may have used any of our builds. Put on one zero, their energies agreed within 0.13 meV per atom in nine of ten, but about one magnetic run in fifty ended in another state."}, "notes": ["A learned potential took the relaxation's first steps, and DFT finished it. No distortion of lower symmetry was looked for, except any that an order of spins or orbitals brings, so the crystal may be unstable against one.", "The hull is built from a list of measured and predicted phases of these elements, in the same method. Most of those were relaxed by a learned potential and then loosely by DFT, which in a few left the potential's cell as it was.", "A label such as P1 counts that element's sites, in the structure's order.", "The formation energy is relative to bcc Rb, hcp Lu (ferromagnetic in r²SCAN, unlike the real metal; the moments lower that metal by about 25 meV per Lu atom), black P (measured enthalpies usually start from red P or else from white P, which lies higher) and O₂ molecules.", "Our list of phases has no other structure of this formula, so none was compared.", "The gap in r²SCAN is typically 20 to 30% too narrow, by our tests."], "structure": {"cell": {"a": 7.693, "b": 10.798, "c": 8.637, "beta": 105.54}, "sites": [["Rb", "4e", 0.1868, 0.1792, 0.0594], ["Lu", "4e", 0.2345, 0.5977, 0.2542], ["P", "4e", 0.1305, 0.5997, 0.8199], ["P", "4e", 0.4361, 0.6371, 0.6878], ["O", "4e", 0.0075, 0.5015, 0.7205], ["O", "4e", 0.0777, 0.7285, 0.7514], ["O", "4e", 0.1421, 0.5917, 0.9961], ["O", "4e", 0.3301, 0.569, 0.803], ["O", "4e", 0.3287, 0.6094, 0.5172], ["O", "4e", 0.3779, 0.0786, 0.7681], ["O", "4e", 0.4485, 0.7263, 0.2314]], "relaxed_in": "r²SCAN", "before_relaxation": {"source": "a calculated one from the Materials Project", "space_group": "P2_1/c", "cell": {"a": 7.77, "b": 10.849, "c": 8.702, "beta": 105.5}, "sites": [["Rb", "4e", 0.1897, 0.182, 0.0591], ["Lu", "4e", 0.2359, 0.5992, 0.2537], ["P", "4e", 0.1303, 0.5988, 0.8202], ["P", "4e", 0.4364, 0.636, 0.686], ["O", "4e", 0.0035, 0.5012, 0.7232], ["O", "4e", 0.0783, 0.7288, 0.753], ["O", "4e", 0.1482, 0.5905, 0.9976], ["O", "4e", 0.3267, 0.5659, 0.7972], ["O", "4e", 0.3334, 0.6106, 0.5136], ["O", "4e", 0.3787, 0.0762, 0.7671], ["O", "4e", 0.4484, 0.7274, 0.2322]]}}, "values": {"formation_energy_eV_per_atom": -2.901, "energy_above_hull_meV_per_atom": 0, "cohesive_energy_eV_per_atom": 5.79, "band_gap_eV": 5.78, "gap_is_direct": false, "least_direct_gap_eV": 5.85, "density_g_per_cm3": 4.17, "volume_Å3_per_atom": 15.71, "magnetic_order": "none", "dimensions_of_bonding": 3, "is_polar": false, "nearest_neighbours_Å": {"P–O": 1.5, "Lu–O": 2.15, "Rb–O": 2.94}, "neighbours": {"Rb": "10 O at 2.94 to 3.48 Å [2 more O at 3.92 to 4.03 Å]", "Lu": "6 O at 2.15 to 2.23 Å [LuO₆ octahedron, angles 83 to 100°]", "P1 and P2": "4 O at 1.50 to 1.62 Å", "O1, O2 and O6": "1 P at 1.52 Å, 1 Lu at 2.19 to 2.23 Å and 2 Rb at 2.94 to 3.41 Å", "O3 and O5": "1 P at 1.50 to 1.51 Å, 1 Lu at 2.15 to 2.19 Å and 1 Rb at 3.35 to 3.48 Å", "O4": "2 P at 1.62 Å (128° apart) and 1 Rb at 3.40 Å", "O7": "1 P at 1.52 Å, 1 Lu at 2.20 Å and 1 Rb at 2.95 Å"}, "shortest_distances_of_other_pairs_Å": {"Rb–P": 3.63}, "lowest_mixture_of_other_formulas": [{"formula": "LuPO4", "space_group": "I4_1/amd", "share_of_atoms": 0.545, "formation_energy_eV_per_atom": -3.261, "structure_is_from": "the Materials Project"}, {"formula": "RbPO3", "space_group": "P2_1/c", "share_of_atoms": 0.455, "formation_energy_eV_per_atom": -2.446, "structure_is_from": "the Materials Project"}], "energy_above_that_mixture_meV_per_atom": -10}, "notes_on_the_results": {"notes": ["Through its 6 O, Lu shares corners with 6 P. Through its 4 O, each P shares corners with 3 Lu and 1 P (P–O–P 128°). That count leaves out Rb.", "The relaxed crystal is itself among the listed phases, one from the Materials Project, and the Materials Project or the COD lists a sample in its space group.", "No moments survive from a start with parallel spins.", "The band gap is indirect, from the zone-boundary point k = (0.5, 0, 0) to Γ. The least direct gap lies at Γ. Here k is in the reciprocal axes of the conventional cell."]}, "run_times": {"relaxation_and_ground_state": ["The learned potential PET-MAD, first guess at the structure, which DFT may not use (44 atoms): 19 s on 4 vCPUs (AMD EPYC).", "r²SCAN single point, 2 runs (44 atoms): 19 s (16 k-points, spin-polarised) and 25 s (60 k-points) on 16 vCPUs (AMD EPYC).", "r²SCAN relaxation (44 atoms, 16 k-points, 7 steps): 27 s on 16 vCPUs (AMD EPYC).", "r²SCAN single point with band energies, 2 runs (44 atoms, 16 k-points): 17 s (bands at 19 k-points) and 33 s (bands at 69 k-points) on 16 vCPUs (AMD EPYC).", "Together these used 34 vCPU-minutes."]}}